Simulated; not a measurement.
{"formula": "ZrNi", "space_group": "Cmcm", "property": "relaxed structure and ground state", "method": {"name": "r²SCAN", "program": "VASP 6.6.1", "in_general": "The crystal is relaxed with density functional theory in VASP, a plane-wave PAW code, using r²SCAN, a meta-GGA functional, with spin. DFT starts from a learned potential's guess (PET-MAD or PET-OMat) where that lies near the starting structure, and from the starting structure too where the guess goes far. A few collinear magnetic orders are tried wherever a moment survives, and the relaxation keeps the starting symmetry unless such an order lowers it. All this is at 0 K, for perfectly ordered crystals, without zero-point energy, spin–orbit coupling, a Hubbard U or long-range dispersion forces. VASP gives the energies, forces and stresses, and our own optimiser moves the atoms and the cell, with the stress corrected for the finite cutoff."}, "structure": {"cell": {"a": 3.266, "b": 10.024, "c": 4.042}, "sites": [["Zr", "4c", 0, 0.1381, 0.25], ["Ni", "4c", 0, 0.417, 0.25]], "relaxed_in": "r²SCAN", "starting_structure": "a measured one from the Crystallography Open Database", "before_relaxation": {"space_group": "Cmcm", "cell": {"a": 3.268, "b": 9.937, "c": 4.101}, "sites": [["Zr", "4c", 0, 0.1391, 0.25], ["Ni", "4c", 0, 0.4183, 0.25]]}}, "values": {"volume_Å3_per_atom": 16.54, "density_g_per_cm3": 7.53, "formation_energy_eV_per_atom": -0.456, "cohesive_energy_eV_per_atom": 5.61, "band_gap_eV": 0.0, "magnetic_order": "none"}, "measured": ["Measured at an unlisted temperature: a = 3.268 Å, b = 9.937 Å and c = 4.101 Å (Kirkpatrick et al., Acta Crystallographica 15, 252, 1962; COD 2310219). The relaxed volume is 0.6% smaller. In the measured cell, the relaxed fractional coordinates put every atom within 0.02 Å of its measured place."], "notes_on_the_results": {"notes": ["Relaxed ZrNi: space group Cmcm, 4 atoms in the primitive cell, 16.54 Å³ per atom, 7.53 g/cm³", "Neighbours: Zr has 7 Ni (4 at 2.66, 2 at 2.75 and 1 at 2.80 Å) and 8 Zr (2 at 3.27 and 6 at 3.43 Å). Ni has 2 Ni at 2.62 Å and 7 Zr (4 at 2.66, 2 at 2.75 and 1 at 2.80 Å).", "Formation energy: −0.456 eV per atom, from ω-Zr (space group P6/mmm, lower in r²SCAN than its usual form) and ferromagnetic fcc Ni (space group Fm-3m).", "Cohesive energy: 5.61 eV per atom, from free atoms. The elements' own are Zr 5.68, Ni 4.63. These all leave out spin–orbit coupling, which usually lowers a free atom's energy more than a bound one's, and so would probably lower the crystal's cohesive energy by up to about 0.10 eV per atom.", "Magnetism: no moments. No lower state came from starting with parallel or opposed spins.", "Band gap (r²SCAN): none, so it is a metal. The density of states at the Fermi level, averaged over about 0.1 eV, is 0.49 per eV per atom."]}, "run_times": {"this_calculation": ["VASP, r²SCAN single point, 9 runs (light settings): from 89 s (4 atoms, 420 k-points) to 12 min (8 atoms, 210 k-points, spin-polarised) on 4 vCPUs (AMD EPYC), summing to 39 min.", "VASP, r²SCAN single point, 2 runs (8 atoms, 192 k-points, spin-polarised, light settings): 5.6 to 8.1 min each on 16 vCPUs.", "The learned potential PET-OMat, finite-difference Hessian to precondition DFT's relaxation, 2 runs (4 atoms): 11 s each on 4 vCPUs (Intel Xeon).", "VASP, r²SCAN relaxation (4 atoms, 270 k-points, 3 steps): 4.4 min on 4 vCPUs (AMD EPYC).", "VASP, r²SCAN relaxation (4 atoms, 1,728 k-points, 3 steps): 6.3 min on 16 vCPUs (Intel Xeon).", "VASP, r²SCAN single point with band energies (4 atoms, 648 k-points, bands at 268 k-points): 2.0 min on 16 vCPUs (Intel Xeon).", "Together these used 8.8 vCPU-hours."]}}